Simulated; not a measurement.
{"formula": "CaY2O4", "space_group": "Pnma", "property": "Bader charges", "method": {"name": "r²SCAN, with Bader's analysis of the density", "program": "our DFT code", "known_error": "In our tests on over 100 crystals, our DFT code's and VASP's mean charges of an element differed by 0.01 e in the median, and by about 0.3 e at most, in perchlorates, where our DFT code's match a calculation with all the electrons."}, "notes": ["A Bader charge is not an oxidation state: in a salt it's usually smaller, and in an alloy it also counts how the atoms share the space.", "Our own script averages the atoms' charges, and gives any maximum of the density on a bond between two like atoms of a non-metal or metalloid to those atoms.", "The remaining notes are on the crystal's structure and ground state.", "The gap in r²SCAN is typically 20 to 30% too narrow, by our tests."], "values": {"mean_charges_e": {"Ca": 1.58, "Y": 2.17, "O": -1.48}, "mean_basin_volumes_Å3": {"Ca": 12.2, "Y": 12.3, "O": 14.9}}, "structure": {"cell": {"a": 9.773, "b": 3.37, "c": 11.717}, "sites": [["Ca", "4c", 0.2466, 0.25, 0.1467], ["Y", "4c", 0.0862, 0.25, 0.3885], ["Y", "4c", 0.0718, 0.25, 0.8862], ["O", "4c", 0.0739, 0.25, 0.5831], ["O", "4c", 0.281, 0.25, 0.8128], ["O", "4c", 0.3623, 0.25, 0.5166], ["O", "4c", 0.5055, 0.25, 0.2888]], "relaxed_in": "r²SCAN", "starting_structure": "a calculated one from the Materials Project"}, "ground_state": {"method": "r²SCAN", "program": "our DFT code", "energy_above_hull_meV_per_atom": 60, "magnetic_order": "none"}, "run_times": {"this_property": ["Our DFT code, r²SCAN single point with Bader charges (28 atoms, 108 k-points): 13 s on 16 vCPUs (AMD EPYC)."]}}